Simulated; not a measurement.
{"formula": "Zn2SeS", "space_group": "P3m1", "property": "vacancy", "of": {"defect": "Zn vacancy", "site": ["Zn", "1b", "1/3", "2/3", 0.4775], "charge": 0}, "method": {"name": "r²SCAN supercell, relaxed in a fixed cell", "program": "dft", "known_error": "In 25 pure metals the vacancy's energy was 0.3 eV from the measured one on average and up to 1.1 eV off, and five vacancies other than O's in compounds with a gap were 0.2 to 1.1 eV too low; no alloy or metallic compound was checked, and of magnetic compounds only two oxides, whose O vacancies were 0.3 and 0.9 eV too high."}, "notes": ["It is in a supercell of 72 atoms that repeats every 11.7 Å.", "In the compound the chemical potential of Zn is at most its element's, and wherever it is lower, the vacancy costs less by as much.", "A hybrid might put the form with bonded anions lowest, since a functional without exact exchange favours holes that are spread out. HSE with 34.5% exact exchange and spin–orbit coupling puts the Te–Te pair of CdTe's Cd vacancy 0.52 eV under the tetrahedral form (Kavanagh et al., arXiv:2103.00984).", "This functional tends to spread holes that may really be localised, with a distortion and a deep level, and no starting structure was made to localise a single one.", "Only the neutral defect was calculated, though in a crystal with a gap a charged one may cost less.", "An element's sites are numbered in the order in which the structure lists them.", "The remaining notes are on the crystal's structure and ground state.", "The gap in r²SCAN is typically 20 to 30% too narrow, by our tests."], "caution": "The crystal's structure or ground state is in some doubt; see the notes after the results.", "structure": {"cell": {"a": 3.903, "c": 6.411}, "sites": [["Zn", "1a", 0, 0, 0], ["Zn", "1b", "1/3", "2/3", 0.4775], ["Se", "1a", 0, 0, 0.6166], ["S", "1b", "1/3", "2/3", 0.1136]], "relaxed_in": "r²SCAN", "starting_structure": "a calculated one from the Open Quantum Materials Database"}, "values": {"formation_energy_with_its_atom_put_in_its_element_eV": 3.72, "the_same_with_no_atom_moved_eV": 3.98, "element_as": "hcp Zn (space group P6_3/mmc)", "change_of_net_moment_muB": 0.0}, "ground_state": {"method": "r²SCAN", "program": "dft", "energy_above_hull_meV_per_atom": 16, "magnetic_order": "none"}, "notes_on_the_results": {"notes": ["Of the sites that DFT relaxed, the cheapest is Zn2.", "Relaxing moves the nearest atoms: 1 S by 0.07 Å inwards; 3 Se by 0.14 Å inwards.", "The crystal's gap in r²SCAN is 2.08 eV, and the vacancy leaves 2.0 holes in the valence band or near it. Electrons or holes crowd the band of so small a cell, and an estimate of that, 0.03 eV, has been taken off the energy.", "A learned potential (PET-OMat) gave DFT its first guesses, and found no other low minimum by pushing the atoms around this vacancy. Four further starting structures for DFT had a new bond between two of the vacancy's anions. Those gave no clearly lower form. Also relaxed: Zn1 from its first guess, 0.24 eV higher (its largest move is Se's 0.19 Å); Zn2 from a starting structure with bonded anions, 0.35 eV higher (its largest move is Se's 0.73 Å and its shortest new contact is Se–Se at 2.45 Å); Zn2 from a starting structure with bonded anions, 0.64 eV higher (its largest move is Se's 1.19 Å and its shortest new contact is S–Se at 2.32 Å); Zn1 from a starting structure with bonded anions, 0.92 eV higher; Zn1 from a starting structure with bonded anions, 1.09 eV higher.", "The remaining notes are on the crystal's structure and ground state.", "Another structure of this formula, one from the Materials Project in space group P-4m2, lies 6 meV per atom below the crystal."]}, "run_times": {"this_property": ["The learned potential PET-OMat, relaxations of a supercell with a vacancy (71 atoms, 2 defect positions): 45 s on 16 vCPUs (AMD EPYC).", "r²SCAN relaxation in a fixed cell, 7 runs (9 k-points): from 36 s (71 atoms, 4 steps) to 78 s (71 atoms, 6 steps) on 16 vCPUs (AMD EPYC), summing to 6.5 min.", "r²SCAN single point, 15 runs (71 atoms): from 27 s (9 k-points) to 79 s (9 k-points, spin-polarised) on 16 vCPUs, summing to 15 min.", "r²SCAN single point, 2 runs (4 atoms): 13 s (162 k-points) and 16 s (324 k-points) on 4 vCPUs (AMD EPYC).", "Together these used 5.9 vCPU-hours.", "Its runs, timed or not, include those on the perfect crystal, but not any shared ones behind its element's energy."]}}